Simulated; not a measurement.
{"formula": "Ti2MoSi", "space_group": "P4/mmm", "property": "electric field gradients and quadrupole couplings", "method": {"name": "r²SCAN", "program": "dft", "known_error": "In our tests on 74 crystals, 83 quadrupole couplings of various elements lay typically 10% from the measured ones, and within 25% four times in five, though small ones can be far off."}, "notes": ["The gradients are for atoms at rest. Vzz is the tensor's principal value of largest size. A coupling is the size of eQVzz/h, for the isotope's tabulated quadrupole moment Q (Stone, IAEA, INDC(NDS)-0833, 2021)."], "caution": "Some of these results are doubtful; see the notes after them.", "structure": {"cell": {"a": 4.209, "c": 3.379}, "sites": [["Ti", "2e", 0, 0.5, 0.5], ["Mo", "1a", 0, 0, 0], ["Si", "1c", 0.5, 0.5, 0]], "relaxed_in": "r²SCAN", "starting_structure": "a calculated one from the Alexandria database"}, "values": {"sites": {"Ti": {"Vzz_1e21_V_per_m2": -5.36, "asymmetry": 0.18, "Vzz_axis": "at right angles to c", "isotope": "49Ti", "quadrupole_coupling_size_MHz": 32.0, "highest_NQR_line_MHz": 6.84}, "Mo": {"Vzz_1e21_V_per_m2": -4.89, "asymmetry": 0.0, "isotope": "95Mo", "quadrupole_coupling_size_MHz": 2.6, "highest_NQR_line_MHz": 0.78}, "Si": {"Vzz_1e21_V_per_m2": 0.81, "asymmetry": 0.0}}}, "ground_state": {"method": "r²SCAN", "program": "dft", "energy_above_hull_meV_per_atom": 57, "magnetic_order": "none"}, "notes_on_the_results": {"notes": ["At Mo and Si, a coarser mesh of k-points may change the gradient by up to a quarter, or by 0.04 × 10²¹ V/m² where it is small."]}, "run_times": {"this_property": ["r²SCAN single point with electric field gradients (4 atoms, 16,606 k-points): 19 s on 16 vCPUs (Intel Xeon).", "r²SCAN single point with electric field gradients (4 atoms, 6,400 k-points): 30 s on 4 vCPUs (Intel Xeon).", "Together these used 7.1 vCPU-minutes."]}}